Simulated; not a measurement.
{"property": "core-level binding energies and their shifts (XPS)", "surface": "bare Ru(0001)", "species": "What this step leaves on the surface.", "step": "Dissociative adsorption, on bare Ru(0001): SiH₃(NiPr₂) dissociates at its bond to NiPr₂", "equation": "SiH₃(NiPr₂) → SiH₃* + NiPr₂*", "notation": "A star marks what is bound to the surface. NiPr₂ is diisopropylamido.", "molecules": ["SiH₃(NiPr₂), (diisopropylamino)silane (DIPAS)"], "series": ["Core levels after a step on several surfaces: SiH₃(NiPr₂) dissociates at its bond to NiPr₂, changing the surface", "Core levels after a step on bare Ru(0001): SiH₃L dissociates at its bond to L, changing the ligand L"], "slab": "The slab was cut from the bulk crystal, with 4 atomic layers. The lowest 2 are held at the bulk's places. Here its cell has 64 Ru, Si, 17 H, 6 C and N in all, on 1.01 nm², which makes 0.99 of the added species per nm².", "definition": "A binding energy is the energy that takes one electron out of that atom's core shell, with the other electrons relaxed and the nuclei held, as in the main line of an X-ray photoelectron spectrum (XPS). It counts from the Fermi level. For a shift from a gas, the clean face's work function is added. A shift is this line less the other, so that a positive one is a higher binding energy. Its initial-state part is the change in the depth of the shell's Kohn–Sham level without a hole, and its final-state part is the rest, which is negative where the hole is better screened. Satellites, multiplets and vibrations are left out.", "method": "Plane-wave PAW DFT in VASP 6.6.1, in r²SCAN, RPBE and PBEsol, all on that one structure, with a cutoff of 450 eV, real-space projectors, Gaussian smearing of 0.15 eV, a shifted 3×3 mesh, and the Coulomb kernel cut off across the vacuum. The PAW files are Ru, Si_GW, H, C and N_GW. Each energy is the difference of two self-consistent total energies, with and without the hole (ΔSCF). The hole is spherical and has no spin, and the rest of the core is frozen. The runs have no spin. The electron goes to the Fermi level. Our own classical correction, for a charge and its mirror image with the calculated dipole, takes out the repulsion of the hole's periodic images. Charges are Bader's, from critic2, and count the hole's own. They're only a rough guide to a shift, since a hole makes its atom's basin swell, and the border between two atoms of one element moves easily. So a species' gain of Bader electrons overstates what the hole draws from the slab, most of all where its atom is bonded to the surface. A bond here is a distance within about 0.4 Å of the sum of two covalent radii. For H that is 0.3 Å, but one of the species' that bridges to the surface stays bonded until it's about a fifth further off than in the free molecule.", "scale": "The calculation gives only differences, so each functional is made to match one measured line of each element, which no shift depends on: Si 2p3/2 at 107.1 eV in SiH4 gas (our estimate from the 107.3 eV that Ozaki et al., 2016 give for Si 2p, which we take for the doublet's centre); N 1s at 405.52 eV in NH3 gas (as given by Jana and Herbert, 2023); C 1s at 290.84 eV in CH4 gas (as given by Wang and Chong, 2025); Ru 3d5/2 at 280 eV from the Fermi level in ruthenium (as given by the X-Ray Data Booklet).", "known_errors": "Our lab check was on faces of metals, clean and with atoms or small molecules. r²SCAN missed 19 measured shifts of the substrate's own top atoms by 0.07 eV on average, or 20% of their mean size (RPBE by 0.06 eV and PBEsol by 0.06 eV), and by 0.1 at most, and had the right sign in 15 of the 15 of 0.2 eV or more. It missed 34 binding energies by 0.20 eV on average, or 0.05% (RPBE by 0.26 eV and PBEsol by 0.27 eV), and by 0.7 at most. In a change of those from one species or surface to another it missed by 0.29 eV, or 23% of the changes' mean size. That met our own marks. It had no case like this one, with such a species on this sort of substrate, so these values' errors may be larger. On the molecules by which we chose the PAW files, r²SCAN's shifts differed on average from those of all-electron PySCF, whose whole core relaxes, by 0.18 eV for Si (7%; 6 molecules; 0.11 eV in the final-state part alone), 0.04 eV for N (1%; 8 molecules; 0.02 eV in the final-state part alone), 0.05 eV for C (1%; 10 molecules; 0.03 eV in the final-state part alone) and 0.34 eV for Ru (5%; 3 molecules; 0.07 eV in the final-state part alone). In tests on Al, Cu or Ru, a line moved by 0.02 eV on average and 0.07 at most with the holes twice as far apart, at the same coverage (6 holes, in PBEsol); by 0.01 eV on average and 0.02 at most with a finer k-mesh (6 holes, in PBEsol); by 0.04 eV on average and 0.14 at most with a cutoff of 600 eV and exact projectors (6 holes, in r²SCAN). At the top of a tall species the holes' distance moved one by 0.11 eV. No thicker slab of a metal was tested. No shift of a surface species from a free molecule was checked against measurements, and such a one also has the error of the face's vacuum level. The lines are for this coverage, and include the field of the species in the other cells. In three PBEsol tests outside metals, a quarter of the coverage moved a line by 0.14 to 0.37 eV, or 14 to 27% of the species' change to the vacuum level. A line also depends on its structure: bonds 0.02 Å shorter moved one molecule's Hf 4f by 0.22 eV.", "doubts_on_the_structure": ["Each line's atom is described by its bonds in the structure that was used."], "substrate": {"about": "Its own lines are of a hole in a supercell of 96 atoms of the bulk crystal, at the slab's calculated lattice. The scales' crystals have lattices of their own, so even a pure metal's line can differ a little from the one that sets its scale.", "binding_energy_eV": {"Ru 3d5/2": {"r²SCAN": 279.99, "RPBE": 280.0, "PBEsol": 279.99}}, "clean_face's_work_function_eV": {"r²SCAN": 5.05, "RPBE": 4.87, "PBEsol": 5.17}, "work_function_with_the_species_in_r²SCAN_eV": 3.84}, "lines": [{"line": "Si 2p3/2", "atom": "Si1", "which_is": "Si in SiH3, bonded to 3 H, and to 3 Ru of the surface", "atoms_like_it_with_itself": 1, "bond_lengths_ang": {"H": [1.49, 1.78, 1.78], "surface Ru": [2.31, 2.4, 2.4]}, "height_over_the_clean_face's_outermost_heavy_atom_ang": 1.8, "binding_energy_eV": {"r²SCAN": 99.79, "RPBE": 99.83, "PBEsol": 99.88}, "shifts": [{"from": "free SiH3(NiPr2)'s Si bonded to 3 H and N", "eV": {"r²SCAN": -1.57, "RPBE": -1.65, "PBEsol": -1.33}, "initial-state_part_in_r²SCAN_eV": 1.72, "final-state_part_in_r²SCAN_eV": -3.29}], "in_r²SCAN": {"bader_charge_without_and_with_the_hole_e": [1.63, 0.51], "species'_gain_of_bader_electrons_with_the_hole": 1.39, "correction_for_the_hole's_images_already_included_eV": 0.0}}, {"line": "N 1s", "atom": "N2", "which_is": "N in C6H14N, bonded to 2 C, and to Ru of the surface", "atoms_like_it_with_itself": 1, "bond_lengths_ang": {"C": [1.47, 1.47], "surface Ru": [1.98]}, "height_over_the_clean_face's_outermost_heavy_atom_ang": 2.1, "binding_energy_eV": {"r²SCAN": 397.15, "RPBE": 397.23, "PBEsol": 397.42}, "shifts": [{"from": "free SiH3(NiPr2)'s N bonded to 2 C and Si", "eV": {"r²SCAN": -1.44, "RPBE": -1.49, "PBEsol": -1.22}, "initial-state_part_in_r²SCAN_eV": 2.17, "final-state_part_in_r²SCAN_eV": -3.61}], "in_r²SCAN": {"bader_charge_without_and_with_the_hole_e": [-1.05, -1.11], "species'_gain_of_bader_electrons_with_the_hole": 0.78, "correction_for_the_hole's_images_already_included_eV": -0.01}}, {"line": "C 1s", "atom": "C3", "which_is": "C in C6H14N, bonded to H, N and 2 C", "atoms_like_it_with_itself": 2, "bond_lengths_ang": {"H": [1.12], "N": [1.47], "C": [1.53, 1.53]}, "height_over_the_clean_face's_outermost_heavy_atom_ang": 2.8, "binding_energy_eV": {"r²SCAN": 285.24, "RPBE": 285.22, "PBEsol": 285.26}, "shifts": [{"from": "free SiH3(NiPr2)'s C bonded to H, N and 2 C", "eV": {"r²SCAN": -1.07, "RPBE": -1.2, "PBEsol": -0.99}, "initial-state_part_in_r²SCAN_eV": 1.5, "final-state_part_in_r²SCAN_eV": -2.57}], "in_r²SCAN": {"bader_charge_without_and_with_the_hole_e": [0.42, -0.68], "species'_gain_of_bader_electrons_with_the_hole": 0.65, "correction_for_the_hole's_images_already_included_eV": -0.03}}, {"line": "C 1s", "atom": "C4", "which_is": "C in C6H14N, bonded to 3 H and C", "atoms_like_it_with_itself": 4, "bond_lengths_ang": {"H": [1.09, 1.09, 1.09], "C": [1.53]}, "height_over_the_clean_face's_outermost_heavy_atom_ang": 4.1, "doubt": "The hole draws much of an electron from the slab, although it lies over 4 Å above the surface. That state may be weak in a spectrum, whose main line would then lie higher.", "binding_energy_eV": {"r²SCAN": 284.74, "RPBE": 284.77, "PBEsol": 284.72}, "shifts": [{"from": "free SiH3(NiPr2)'s C bonded to 3 H and C", "eV": {"r²SCAN": -0.52, "RPBE": -0.63, "PBEsol": -0.44}, "initial-state_part_in_r²SCAN_eV": 1.34, "final-state_part_in_r²SCAN_eV": -1.86}], "in_r²SCAN": {"bader_charge_without_and_with_the_hole_e": [0.02, -1.09], "species'_gain_of_bader_electrons_with_the_hole": 0.67, "range_of_the_like_atoms'_initial-state_shifts_from_this_one_eV": [-0.01, 0.14], "correction_for_the_hole's_images_already_included_eV": -0.12}}, {"line": "Ru 3d5/2", "atom": "Ru5", "which_is": "surface Ru bonded to H and 9 Ru, and to Si of the species", "atoms_like_it_with_itself": 2, "bond_lengths_ang": {"H": [1.69], "Ru": "2.61 to 2.79", "species Si": [2.4]}, "height_over_the_clean_face's_outermost_heavy_atom_ang": 0.1, "binding_energy_eV": {"r²SCAN": 279.81, "RPBE": 279.81, "PBEsol": 279.8}, "shifts": [{"from": "the substrate's own line", "eV": {"r²SCAN": -0.19, "RPBE": -0.18, "PBEsol": -0.2}, "initial-state_part_in_r²SCAN_eV": -0.25, "final-state_part_in_r²SCAN_eV": 0.06}], "in_r²SCAN": {"bader_charge_without_and_with_the_hole_e": [-0.08, -0.36], "correction_for_the_hole's_images_already_included_eV": 0.0}}, {"line": "Ru 3d5/2", "atom": "Ru6", "which_is": "surface Ru bonded to 9 Ru, and to Si of the species", "atoms_like_it_with_itself": 1, "bond_lengths_ang": {"Ru": "2.60 to 2.78", "species Si": [2.31]}, "height_over_the_clean_face's_outermost_heavy_atom_ang": 0.0, "binding_energy_eV": {"r²SCAN": 279.61, "RPBE": 279.62, "PBEsol": 279.61}, "shifts": [{"from": "the substrate's own line", "eV": {"r²SCAN": -0.39, "RPBE": -0.38, "PBEsol": -0.38}, "initial-state_part_in_r²SCAN_eV": -0.39, "final-state_part_in_r²SCAN_eV": 0.0}], "in_r²SCAN": {"bader_charge_without_and_with_the_hole_e": [-0.3, -0.57], "correction_for_the_hole's_images_already_included_eV": 0.0}}, {"line": "Ru 3d5/2", "atom": "Ru7", "which_is": "surface Ru bonded to 9 Ru, and to N of the species", "atoms_like_it_with_itself": 1, "bond_lengths_ang": {"Ru": "2.66 to 2.76", "species N": [1.98]}, "height_over_the_clean_face's_outermost_heavy_atom_ang": 0.2, "binding_energy_eV": {"r²SCAN": 280.05, "RPBE": 280.05, "PBEsol": 280.07}, "shifts": [{"from": "the substrate's own line", "eV": {"r²SCAN": 0.06, "RPBE": 0.05, "PBEsol": 0.07}, "initial-state_part_in_r²SCAN_eV": 0.12, "final-state_part_in_r²SCAN_eV": -0.06}], "in_r²SCAN": {"bader_charge_without_and_with_the_hole_e": [0.25, -0.06], "correction_for_the_hole's_images_already_included_eV": 0.0}}], "agreement_of_the_functionals": {"shifts_whose_sign_they_agree_on": 6, "shifts_whose_sign_they_disagree_on": 0, "other_shifts_within_0.1_eV_of_zero_in_one_or_more": 1, "their_mean_span": "0.15 eV, or 20% of the shifts' mean size"}, "clean_face's_top_atoms'_binding_energies_in_r²SCAN_eV": ["Ru bonded to 9 Ru, 0.0 Å deep: 279.65", "Ru bonded to 12 Ru, 2.0 Å deep: 280.16"], "structure": {"about": "In Å, with z along the outward normal. The atoms with lines are numbered, and the rest of the species and the slab's nearest atoms follow.", "cell_ang": [[10.788, 0.0, 0.0], [-5.394, 9.343, 0.0], [0.0, 0.0, 22.0]], "atoms": ["Si1 0.00 0.00 0.00", "N2 3.10 -1.80 0.33", "C3 3.91 -0.80 1.03", "C4 3.30 -0.16 2.28", "Ru5 1.49 0.74 -1.72", "Ru6 -1.28 0.74 -1.77", "Ru7 2.85 -1.65 -1.63", "H -0.02 0.02 1.49", "H 0.14 -1.77 -0.03", "H 1.61 0.76 -0.03", "C 5.34 -1.23 1.32", "C 2.63 -3.00 1.03", "C 3.72 -4.01 1.35", "C 1.74 -2.79 2.26", "H 5.41 -1.90 2.18", "H 5.79 -1.77 0.47", "H 5.96 -0.35 1.51", "H 3.98 0.05 0.30", "H 3.40 -0.80 3.16", "H 2.25 0.09 2.14", "H 3.84 0.77 2.49", "H 1.96 -3.50 0.29", "H 4.32 -3.71 2.22", "H 4.43 -4.14 0.51", "H 3.28 -4.99 1.56", "H 2.32 -2.54 3.15", "H 1.00 -2.00 2.10", "H 1.21 -3.72 2.46", "Ru 0.10 -1.67 -1.72", "Ru 1.47 -4.00 -1.78", "Ru 4.19 0.72 -1.78", "Ru 5.55 -1.62 -1.79", "Ru 4.18 -4.00 -1.79", "Ru -2.60 1.50 -3.88", "Ru -1.24 -0.85 -3.85", "Ru 0.11 1.50 -3.85", "Ru 2.82 1.49 -3.84", "Ru -2.59 3.03 -1.80", "Ru -3.92 0.72 -1.80", "Ru 1.48 -0.85 -3.83", "Ru 2.82 -3.16 -3.82", "Ru 4.14 -0.86 -3.82", "Ru 2.82 3.07 -1.78", "Ru 0.12 3.06 -1.78", "Ru -2.59 -1.64 -1.78", "Ru 4.15 5.36 -1.79", "Ru 1.49 5.36 -1.79"]}, "run_times": ["the ground state of a slab in VASP, in PBEsol and then RPBE and then r²SCAN (89 atoms): 1,615 s on 16 vCPUs (AMD EPYC).", "a core hole of a slab in VASP, in PBEsol and then RPBE and then r²SCAN, 7 runs (89 atoms): 1,463 to 1,955 s each on 16 vCPUs (AMD EPYC, Intel Xeon)."]}